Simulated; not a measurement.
{"formula": "Fe3Co4Ge2", "space_group": "P-3m1", "property": "phonon-limited electrical resistivity", "method": {"name": "Harmonic phonons and their coupling to each spin's electrons by linear response in PBEsol, without spin–orbit coupling, and then the Boltzmann equation with the spins held in the ground state's order, whose result our own script scales to the converged plasma energies", "program": "dft", "known_error": "It leaves out magnons and disorder of the spins, and in our tests it gave 0.24 to 0.79 times the measured resistivities of seven magnets that are ordered at 300 K, and Fe's current a polarisation of 21%, against 77% measured in a film (arXiv:2412.20531)."}, "notes": ["The mesh of phonons stands for a supercell 12 Å wide.", "The resistivity that is given without an axis is the inverse of the conductivity's mean over directions, any mean free path is a mean too, and each plasma energy a root mean square.", "Magnons and disorder of the spins are left out. They add to the resistivity and mix the two spins' currents, the more so the nearer the ordering temperature is, which isn't calculated here.", "A magnet's phonons are interpolated plainly, with no correction from the mesh for the Fermi surface, which can put λ a fifth or more off.", "These numbers are for spins that are held in order, which can itself make directions differ. If the real crystal orders only below 300 K, or not at all, then at 300 K its current isn't polarised, and any disordered moments may scatter more than the phonons do.", "It's in PBEsol since we don't run r²SCAN's linear response on magnets.", "The remaining notes are on the crystal's structure and ground state.", "r²SCAN puts the magnetic metals Cr, Fe and Co too low in energy beside many of their compounds, so one that has been made can seem unstable, most of all where that element is among its competing phases.", "r²SCAN can give a metal moments that are too large, or that the real one lacks, and can choose the wrong order."], "caution": "Some of these results are doubtful; see the notes after them.", "structure": {"cell": {"a": 4.019, "c": 7.465}, "sites": [["Fe", "1a", 0, 0, 0], ["Fe", "2d", "1/3", "2/3", 0.4375], ["Co", "2c", 0, 0, 0.3322], ["Co", "2d", "1/3", "2/3", 0.1077], ["Ge", "2d", "1/3", "2/3", 0.7775]], "relaxed_in": "r²SCAN", "starting_structure": "a calculated one from the Alexandria database"}, "values": {"resistivity_300K_microohm_cm": 9.0, "resistivity_by_axis_300K_microohm_cm": {"a": 7.7, "c": 13}, "current_weighted_mean_free_path_300K_nm": 15, "currents_spin_polarisation_towards_the_majority_percent": 85, "largest_size_of_that_polarisation_along_any_direction_percent": 96, "carriers_by_spin": {"majority": {"plasma_energy_eV": 4.8, "states_at_fermi_level_per_eV_per_atom": 0.21, "electron_phonon_coupling_lambda": 0.19, "transport_electron_phonon_coupling": 0.2}, "minority": {"plasma_energy_eV": 1.6, "states_at_fermi_level_per_eV_per_atom": 0.32, "electron_phonon_coupling_lambda": 0.34, "transport_electron_phonon_coupling": 0.3}}}, "ground_state": {"method": "r²SCAN", "program": "dft", "energy_above_hull_meV_per_atom": 33, "magnetic_order": "ferromagnetic"}, "notes_on_the_results": {"notes": ["The values aren't for the structure given, but for the one to which it relaxes again in PBEsol, where its volume is 3.5% smaller. The moments within its atoms' spheres are 17% below the ground state's, and its net moment is 12.46 μB per formula unit, against the ground state's 14.50.", "The current is shared between the spins by Ziman's formula, as if only phonons scattered, and no collision flipped a spin. Its polarisation is then +85% in the mean over directions, and runs from +82% to +96% with the direction.", "Any mean free path isn't scaled to the converged plasma energies, and its convergence wasn't checked. With an eighth of the points on the mesh for the Fermi surface, the resistivity differs by up to 6%. For any spin that carries much of the current, the full mesh's density of states is within 3% of the converged one. The phonons' own mesh wasn't refined. At q = (0.5, 0, 0) and q = (0.5, 0, 0.5) in the reciprocal axes of the cell that is given, where a distortion would double the primitive cell, the phonons are merely interpolated, so an instability there could be missed."]}, "run_times": {"this_property": ["PBEsol single point, 2 runs (9 atoms, spin-polarised): 6 s (108 k-points) and 16 s (1,029 k-points) on 4 vCPUs (AMD EPYC).", "PBEsol relaxation (9 atoms, 405 k-points, spin-polarised, 6 steps): 10 s on 16 vCPUs (AMD EPYC).", "PBEsol DFPT electron–phonon coupling with its ground state and Boltzmann resistivity (9 atoms, 486 k-points, 18-point q-mesh, 9,216-point fine k- and q-mesh, spin-polarised): 66 min on 60 vCPUs (Intel Xeon).", "Together these used 66 vCPU-hours."]}}